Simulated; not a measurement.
{"formula": "MgCuGa2", "space_group": "R3m", "property": "electric field gradients and quadrupole couplings", "method": {"name": "r²SCAN", "program": "dft", "known_error": "In our tests on 74 crystals, 83 quadrupole couplings of various elements lay typically 10% from the measured ones, and within 25% four times in five, though small ones can be far off."}, "notes": ["The gradients are for atoms at rest. Vzz is the tensor's principal value of largest size. A coupling is the size of eQVzz/h, for the isotope's tabulated quadrupole moment Q (Stone, IAEA, INDC(NDS)-0833, 2021). A site's number counts its element's sites in the structure's order."], "caution": "Some of these results are doubtful; see the notes after them.", "structure": {"cell": {"a": 4.132, "c": 13.784}, "sites": [["Mg", "3a", 0, 0, 0], ["Cu", "3a", 0, 0, 0.1912], ["Ga", "3a", 0, 0, 0.5629], ["Ga", "3a", 0, 0, 0.787]], "relaxed_in": "r²SCAN", "starting_structure": "a calculated one from the Alexandria database"}, "values": {"sites": {"Mg": {"Vzz_1e21_V_per_m2": -0.98, "asymmetry": 0.0, "isotope": "25Mg", "quadrupole_coupling_size_MHz": 4.7, "highest_NQR_line_MHz": 1.41}, "Cu": {"Vzz_1e21_V_per_m2": 1.7, "asymmetry": 0.0, "Vzz_axis": "along c (towards a neighbouring Mg)", "isotope": "63Cu", "quadrupole_coupling_size_MHz": 9.04, "highest_NQR_line_MHz": 4.52}, "Ga1": {"Vzz_1e21_V_per_m2": 9.56, "asymmetry": 0.0, "isotope": "69Ga", "quadrupole_coupling_size_MHz": 39.5, "highest_NQR_line_MHz": 19.8}, "Ga2": {"Vzz_1e21_V_per_m2": 3.45, "asymmetry": 0.0, "isotope": "69Ga", "quadrupole_coupling_size_MHz": 14.3, "highest_NQR_line_MHz": 7.14}}}, "ground_state": {"method": "r²SCAN", "program": "dft", "energy_above_hull_meV_per_atom": 64, "magnetic_order": "none"}, "notes_on_the_results": {"notes": ["By Löwdin's projections, Cu's d orbitals hold 9.71 electrons, and dxy + dx²−y² − (dxz + dyz)/2 − dz² is −0.05, with z along the axis of Vzz. These counts move charge from anions to cations, so they compare only between sites with like neighbours, and to about 0.03 electron. A positive imbalance makes Vzz more positive, but uneven p orbitals, which aren't counted, often outweigh it.", "At Mg, Ga1 and Ga2, a coarser mesh of k-points may change the gradient by up to a quarter, or by 0.04 × 10²¹ V/m² where it is small.", "The remaining notes are on the crystal's structure and ground state.", "The crystal lies 64 meV per atom above another structure of this formula, one built by analogy with a form of MgCuAl₂, in space group Cmcm."]}, "run_times": {"this_property": ["r²SCAN single point with electric field gradients (4 atoms, 15,680 k-points): 30 s on 16 vCPUs (Intel Xeon).", "r²SCAN single point with electric field gradients (4 atoms, 5,600 k-points): 73 s on 4 vCPUs (Intel Xeon).", "r²SCAN single point (4 atoms, 3,584 k-points): 54 s on 4 vCPUs (Intel Xeon).", "Together these used 16 vCPU-minutes."]}}